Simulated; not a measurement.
{"formula": "SiAsS3", "space_group": "C2/m", "property": "dielectric response", "method": {"name": "r²SCAN perturbation theory for the field, and r²SCAN+rVV10 finite displacements for the vibrations, at 0 K", "program": "dft", "known_error": "In our tests against measurements, in r²SCAN, electronic permittivities of main-group and closed-shell compounds were typically 4% too high (65 crystals)."}, "notes": ["The indices and the reflectance, at normal incidence, hold well below the gap and above the vibrations, and the polarisability is by Clausius and Mossotti's relation. A single permittivity is a mean over directions, and the single index and the reflectance follow from the mean electronic permittivity. The principal indices are listed lowest first, and the birefringence is their spread.", "Tensors have x along a and y in the plane of a and b, and a Born tensor is that of the atom at its site's listed position, with a row for each direction of the field. An element's sites are numbered in the structure's order.", "The listed frequencies are harmonic, at Γ and transverse, with each degenerate set given once, and a negative one is imaginary. Stability away from Γ wasn't calculated.", "The remaining notes are on the crystal's structure and ground state.", "The gap in r²SCAN+rVV10 is typically 20 to 30% too narrow, by our tests."], "structure": {"cell": {"a": 13.518, "b": 3.459, "c": 9.608, "beta": 96.92}, "sites": [["Si", "4i", 0.0934, 0, 0.3086], ["As", "4i", 0.4088, 0, 0.0438], ["S", "4i", 0.0616, 0, 0.7626], ["S", "4i", 0.1726, 0, 0.1316], ["S", "4i", 0.3669, 0, 0.5594]], "relaxed_in": "r²SCAN+rVV10", "starting_structure": "a calculated one from the Alexandria database"}, "values": {"static_permittivity": null, "electronic_permittivity": 7.22, "ionic_permittivity": null, "refractive_index": 2.69, "principal_refractive_indices": [2.26, 2.582, 3.146], "birefringence": 0.886, "reflectance_below_the_gap": 0.209, "electronic_polarisability_Å3_per_formula_unit": 18.0, "static_permittivity_tensor": null, "electronic_permittivity_tensor": [[5.37, 0, 0.58], [0, 9.9, 0], [0.58, 0, 6.41]], "born_charges_e": [{"site": "Si", "mean": 2.5, "tensor": [[1.39, 0, 0.14], [0, 3.05, 0], [0.36, 0, 3.06]]}, {"site": "As", "mean": 3.05, "tensor": [[0.8, 0, 1.06], [0, 5.97, 0], [0.77, 0, 2.38]]}, {"site": "S1", "mean": -1.86, "tensor": [[-1.0, 0, -0.74], [0, -2.83, 0], [-0.91, 0, -1.76]]}, {"site": "S2", "mean": -1.93, "tensor": [[-0.81, 0, -0.2], [0, -2.77, 0], [0.08, 0, -2.23]]}, {"site": "S3", "mean": -1.76, "tensor": [[-0.38, 0, -0.27], [0, -3.43, 0], [-0.3, 0, -1.46]]}], "infrared_active_frequencies_cm-1": [-42, 105, 174, 181, 181, 219, 251, 275, 381, 418, 549, 551], "permittivity_that_each_adds": null, "other_optical_frequencies_cm-1": [63, 80, 98, 117, 144, 147, 154, 201, 225, 261, 284, 387, 421, 486, 582], "highest_polar_longitudinal_frequency_cm-1": 583}, "ground_state": {"method": "r²SCAN+rVV10", "program": "dft", "energy_above_hull_meV_per_atom": 97, "magnetic_order": "none"}, "notes_on_the_results": {"notes": ["The static permittivity is too unsure to count as a result. A vibration at Γ is imaginary, at 42i cm⁻¹, so in r²SCAN+rVV10 the crystal would distort, unless zero-point motion or heat holds it. The ions' response holds only at a minimum. Moving the atoms along the vibration at 42i cm⁻¹ would lower the space group to C2. From the electrons and the real vibrations alone, the static permittivity would be 16.8 along b, and from 5.40 to 9.43 in the plane of a and c, with a mean of 10.6.", "The lowest optical vibration's kinetic energy is 60% As, 26% S and 15% Si, and the highest one's 67% Si and 33% S.", "By site, the lowest vibration's kinetic energy is 60% As, 18% S3 and 15% Si.", "The structure's symmetry forbids piezoelectricity."]}, "run_times": {"this_property": ["r²SCAN+rVV10 finite-difference Γ-point phonons with their ground state (10 atoms, 80 k-points): 84 s on 16 vCPUs (AMD EPYC).", "r²SCAN DFPT permittivity and Born charges with their ground state (10 atoms, 80 k-points, further k-points of its own for the field's response): 25 s on 16 vCPUs (AMD EPYC).", "Together these used 29 vCPU-minutes."]}}